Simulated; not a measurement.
{"formula": "NiWO4", "space_group": "C2/m", "property": "magnetic ordering temperature, exchange couplings and magnons", "method": {"name": "r²SCAN+U (U = 2.4 eV on Ni and 3 eV on W) fit to collinear orders' energies, with a classical Monte Carlo", "program": "The DFT code and UppASD 6.0.2", "known_error": "On oxides and fluorides with a U it was mostly too low, and came within a quarter of the measured ordering temperature for 7 of 9 in our first test but only 1 of 11 in a second, where it gave 0.1 to 2 times the measured one, and it was far too high for a ferromagnetic iodide."}, "notes": ["These values belong to the calculated collinear order, which may well not be the real one, and another order would have others.", "The couplings are from the energies of collinear orders, with the relaxed crystal held. 25 runs were made, in cells of up to 48 atoms. The k-meshes have 18 to 36 points.", "The Curie–Weiss temperature is much rougher than an ordering temperature, and can have the wrong sign where couplings compete.", "A coupling's neighbours are the number of such pairs that an atom of its first site has, on average.", "With the same couplings, quantum spins S would have mean-field and Curie–Weiss temperatures (S + 1)/S times as large as these classical ones.", "With a U the couplings and magnons may still be too strong. Classical spins order too low, which can hide that in the temperature.", "An element's sites are numbered as they come in the structure.", "The values leave out spin–orbit coupling.", "The remaining notes are on the crystal's structure and ground state.", "In our tests on oxides of divalent Mn or Ni, the gap in r²SCAN with a U was mostly too narrow, by up to 1.8 eV.", "r²SCAN+U can choose the wrong magnetic order, or give one to a crystal that really has none."], "caution": "The crystal's structure or ground state is in some doubt; see the notes after the results.", "structure": {"cell": {"a": 9.634, "b": 8.781, "c": 7.724, "beta": 114.43}, "sites": [["Ni", "4g", 0, 0.1876, 0], ["Ni", "4i", 0.1873, 0, 0.3429], ["W", "4h", 0, 0.2152, 0.5], ["W", "4i", 0.2159, 0, 0.8631], ["O", "4i", 0.1516, 0, 0.0627], ["O", "4i", 0.1501, 0, 0.5866], ["O", "8j", 0.0049, 0.1503, 0.7392], ["O", "8j", 0.1564, 0.3369, 0.5768], ["O", "8j", 0.162, 0.3439, 0.0794]], "relaxed_in": "r²SCAN+U (U = 2.4 eV on Ni and 3 eV on W)", "starting_structure": "a guess, made by putting other elements into another crystal's structure, and relaxing or resizing it with learned potentials"}, "values": {"curie_temperature_K": 8.4, "mean_field_temperature_K": 16, "curie_weiss_temperature_K": 16, "model_keeps_the_order": true, "magnon_bandwidth_meV": 7.9, "spin_wave_stiffness_meV_Å2": 7.6, "exchange_stiffness_pJ_per_m": 0.08, "mean_spins_with_what_they_induce_μB": {"Ni1": 2.0, "Ni2": 2.0}, "chief_couplings": [{"pair": "Ni1–Ni2", "distance_Å": 3.01, "neighbours": 2, "J_meV": 1.59}, {"pair": "Ni1–Ni2", "distance_Å": 5.45, "neighbours": 2, "J_meV": -0.03}, {"pair": "Ni1–Ni2", "distance_Å": 5.5, "neighbours": 2, "J_meV": 0.1}, {"pair": "Ni1–Ni2", "distance_Å": 6.27, "neighbours": 2, "J_meV": 0.04}, {"pair": "Ni1–Ni1", "distance_Å": 3.3, "neighbours": 1, "J_meV": -0.47}, {"pair": "Ni1–Ni1", "distance_Å": 5.49, "neighbours": 1, "J_meV": 0.32}, {"pair": "Ni1–Ni1", "distance_Å": 6.52, "neighbours": 4, "J_meV": 0.14}, {"pair": "Ni2–Ni2", "distance_Å": 5.49, "neighbours": 1, "J_meV": 0.24}, {"pair": "Ni2–Ni2", "distance_Å": 6.52, "neighbours": 4, "J_meV": 0.16}]}, "measured": ["Measured on NiWO4 (P2/c): Curie-Weiss temperature -91 K (along c, by magnetic susceptibility, on a single crystal).", "Measured on NiWO4 (P2/c): Curie-Weiss temperature -85 K (along b, by magnetic susceptibility, on a single crystal)."], "ground_state": {"method": "r²SCAN+U", "program": "dft", "energy_above_hull_meV_per_atom": 35, "magnetic_order": "ferromagnetic", "kind_of_order_is_decided_in_this_method": false}, "notes_on_the_results": {"notes": ["They are fitted to E = −Σ J e·e over pairs of unit vectors, so a positive J favours parallel spins. There are 16 couplings, out to 7.4 Å, which take in those of longer bonds. Of the couplings, 7 are too small to tell from none, and taken as none. The fit misses the energies by 0.02 meV per spin, where those energies span 3.9 meV per spin.", "All of one atom's couplings add up to: Ni1 +3.84, Ni2 +4.32 meV.", "In the model this order is stable against every small turn, so no spiral, canting or other order lies lower.", "The magnons are from linear spin-wave theory without anisotropy. Their stiffness is the geometric mean of three principal values that run from 3.2 to 12 meV Å².", "The remaining notes are on the crystal's structure and ground state.", "The crystal lies 35 meV per atom above another structure of this formula, a measured one (COD 8103678) in space group P2/c.", "The magnetic order is undecided, since the lowest states are too close to rank with confidence.", "The gap depends on the order: in r²SCAN+U and on the same k-points, another state, with opposed spins and no net moment, has a gap that is 0.25 eV wider."]}, "run_times": {"this_property": ["r²SCAN+U single point, 22 runs (spin-polarised): from 17 s to 41 s (both of those: 48 atoms, 18 k-points) on 16 vCPUs (AMD EPYC), summing to 9.9 min.", "r²SCAN+U single point, 3 runs (24 atoms, 36 k-points, spin-polarised): 25 to 42 s each on 4 vCPUs (AMD EPYC), summing to 98 s.", "UppASD, classical Heisenberg Monte Carlo temperature scan with the model's ground state and spin waves (4 spins and 27 couplings per cell, supercells of some thousands of spins): 14 s on 16 vCPUs (Intel Xeon).", "Together these used 2.8 vCPU-hours."]}}